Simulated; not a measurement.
{"formula": "Tl2HgNp3O12", "space_group": "C2/m", "property": "magnetic ground state among collinear orders", "method": {"name": "r²SCAN", "program": "dft", "known_error": "On compounds of Ce, Yb and the actinides in our tests, it told rightly whether a magnet has a net moment or is an antiferromagnet in 29 of 41, and gave moments to 30 of 43 that have no magnetic order."}, "notes": ["The moments are spins alone, and a site's is that within a sphere whose radius is about 0.4 of its atom's shortest bond.", "A label such as Np1 counts that element's sites, in the structure's order.", "The values with spin–orbit coupling rest on a further run, with no atom moved and the spins started along c. All the others leave it out. A small change in an actinide's spin doesn't show that the coupling matters little.", "A partly filled 5f shell has several states in r²SCAN, and a calculation can end in one that is up to 0.1 eV per atom above the lowest, with another gap and another ranking of the magnetic orders. An order of the 5f electrons can distort a crystal far more here than it really does: in our tests it strained a cubic one by 3.5%.", "The moments on neptunium are the spins alone, without the orbital moment, which opposes the spin and is usually as large or larger. The real moments on neptunium, and their order, may be quite different, or they may vanish.", "r²SCAN puts the filled 5f levels of neptunium too high and the empty ones too low, so the real gap may be much wider than r²SCAN's, as it was by 1.5 to 2 eV in our tests of three dioxides.", "With spin–orbit coupling a gap in r²SCAN is usually too narrow, so it needn't be nearer the real one than the gap without."], "caution": "Some of these results are doubtful; see the notes after them.", "values": {"magnetic_order": "ferromagnetic", "kind_of_order_is_decided_in_this_method": false, "net_moment_μB_per_formula_unit": 1.0, "magnetisation_T": 0.036, "site_moments_μB": {"Np1": 1.02, "O3": -0.03, "O1": -0.04}, "with_spin_orbit": {"sizes_of_spin_moments_μB": {"Np": {"from": 0.01, "to": 0.94}}, "net_spin_moment_μB_per_formula_unit": 0.95}, "without_it_on_the_same_k_points": {"sizes_of_spin_moments_μB": {"Np": {"from": 0.01, "to": 1.02}}, "net_spin_moment_μB_per_formula_unit": 1.0}, "list_of_orders": [{"order": "parallel spins", "energy_meV_per_magnetic_atom": -3.4}, {"order": "spins opposed in all of the Np–Np pairs at 6.30 Å and all at 7.46 Å", "energy_meV_per_magnetic_atom": -1.8}]}, "structure": {"cell": {"a": 12.868, "b": 7.944, "c": 7.246, "beta": 119.32}, "sites": [["Tl", "4i", 0.3269, 0, 0.5344], ["Hg", "2a", 0, 0, 0], ["Np", "2c", 0, 0, 0.5], ["Np", "4e", 0.25, 0.25, 0], ["O", "4i", 0.083, 0, 0.3185], ["O", "4i", 0.2527, 0, 0.1102], ["O", "8j", 0.1179, 0.1842, 0.6842], ["O", "8j", 0.1378, 0.3025, 0.069]], "relaxed_in": "r²SCAN", "starting_structure": "a calculated one from the Alexandria database"}, "ground_state": {"method": "r²SCAN", "program": "dft", "energy_above_hull_meV_per_atom": 54}, "notes_on_the_results": {"notes": ["By their coarse meshes of k-points, the list's energies can be several meV off.", "The crystal's relaxation began in space group R-3m with 18 atoms in the primitive cell, and didn't keep that symmetry.", "The magnetic order is undecided, since the lowest states are too close to rank with confidence. One of them has opposed spins and no net moment, and the values are for another.", "This is the lowest state found from 11 collinear starts. The list's distances and energies, per magnetic atom, are from rougher runs with fewer k-points, on one structure from earlier in the search, far from the final one. With the two compared states relaxed and with the full k-points, the best other state (spins opposed in all of the pairs at 7.46 Å) lies 0.2 meV per magnetic atom higher. The atoms that count as magnetic here are 1/3 of the Np."]}}